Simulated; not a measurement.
{"reaction": "Mo(SiH3)F5 → MoF5 + SiH3", "what": "Loss of SiH3 from pentafluoro(silyl)molybdenum as a radical, in the gas", "ligands": {"SiH3": "silyl"}, "about": "Each species is calculated as one uncharged molecule in vacuum, in its lowest form found, whatever its form in a real solid, liquid or vapour. Molecules are chosen to fill series, and some have never been made.", "series": ["Loss of X from MoF5X as a radical, in the gas"], "method": {"program": "The DFT code, in Gaussian basis sets, with all electrons and scalar relativity (X2C).", "structures": "Shapes, conformers and spins were searched with the learned potential OrbMol-v2. The lowest few of each spin were then relaxed in PBE0-D3(BJ), which also gave the harmonic vibrations. That used x2c-TZVPPall on C and H, and the energies' basis on other atoms.", "energies": "Single points on those structures, each with a search for lower electronic states, in x2c-TZVPPall (quadruple zeta from K on) with added diffuse functions, and with no counterpoise correction. Open shells are unrestricted, and so is a singlet where that lowers it. Each species has the spin that is lowest in ωB97M-V, which is the main method. ωB97M(2) is a double hybrid. Its second-order term can fail badly for a partly filled d shell, above all in the first row.", "CCSD(T)": "On restricted Hartree–Fock orbitals, in x2c-TZVPPall, plus MP2's change on going to x2c-QZVPPall with added diffuse functions. Hf to Hg instead have cc-pwCVTZ-PP and cc-pwCVQZ-PP, with core potentials. The valence is correlated, with any shells just under it, and the rest is frozen. It isn't extrapolated to a complete basis.", "thermal_terms": "An ideal gas at 1 bar, of rigid rotors with PBE0-D3(BJ)'s unscaled harmonic vibrations. The entropy of modes under about 100 cm⁻¹ is damped by Grimme's formula. Only one conformer counts, so entropies and free energies of floppy molecules are rough. All the methods share these terms, and the spin–orbit shift.", "charges_and_bond_orders": "Intrinsic charges and spin populations come from the DFT code's own form of intrinsic atomic orbitals, and bond orders are Wiberg–Mayer indices in similar orbitals.", "spin_orbit_coupling": "Its shift is that of self-consistent two-component PBE0, in a triple-zeta basis with spin–orbit core potentials on heavy atoms. A light degenerate radical has its first-order lowering instead, and a free F, Cl or Br atom has its hydride's shift plus that lowering (an atom's from the DFT code's built-in PBE atom)."}, "check_against_measurements": "This reaction counts as unchecked, as the check had too few cases like it. On 30 measured transition metals' bond enthalpies (nearly all to F, Cl or methyl, and none of them to Zr or Hf), ωB97M-V is off by a mean of 18 kJ/mol (4.8%), and passes the marks that were set beforehand.", "check_of_the_search": "Of 139 random reactions that were searched again, with 2.5 times the effort and other random starts, 0 of 263 species and 2 of 32 saddles came out over 4 kJ/mol lower. The largest fall in a barrier was 41 kJ/mol (13%). The reaction enthalpies moved by a mean of 0.1 kJ/mol (0.04%). That leaves out 1 whose repeat hadn't ended.", "products_less_reactants": {"enthalpy_at_298_K_kJ_per_mol": {"ωB97M-V": 97.2, "PBE0-D3(BJ)": 91.0, "r²SCAN-D4": 105.8, "ωB97M(2)": 102.8, "CCSD(T)": 102.7}, "agreement": "The 5 values agree on its sign. They span 15 kJ/mol, or 15% of ωB97M-V's.", "its_parts_kJ_per_mol": {"ωB97M-V electronic energy": 107.3, "spin–orbit shift": -0.9, "PBE0-D3(BJ) zero-point energy": -13.1, "heating to 298 K": 3.8}, "PBE0-D3(BJ)_entropy_at_298_K_J_per_mol_K": 173, "ωB97M-V_Gibbs_energy_at_1_bar_kJ_per_mol": {"298 K": 46, "500 K": 11, "700 K": -22}, "D3(BJ)_dispersion's_part_of_PBE0's_value_kJ_per_mol": 10.2}, "the_broken_bond_in_PBE0-D3(BJ)": {"ligand": "SiH3", "distances_Å": {"Mo–Si": 2.574}, "bond_order": 0.79, "relaxed_force_constant_N_per_m": 133, "ligand's_intrinsic_charge_e": 0.18, "ligand's_Bader_charge_e": 0.46, "electronic_energy_to_part_the_unrelaxed_fragments_kJ_per_mol": 165, "their_relaxation_afterwards_kJ_per_mol": {"the rest": -63, "the ligand": -1}}, "ceilings_on_the_rate": {"method": "A rough ceiling, as no path was searched: the equilibrium constant, times the rate at which the two products would rejoin if every collision of hard spheres 5 Å across did so, and at most kT/h. A barrier to rejoining, a change of spin or the need to line up makes the real rate lower, perhaps by powers of ten. It's the forward rate alone, in the high-pressure limit, so a small molecule at a reactor's pressure can be far slower, and a surface far faster. The rates aren't checked against measurements, and an error of 10 kJ/mol changes one 8-fold at 300 °C. The methods share their entropies, whose error can be tenfold too, and isn't in the spread.", "200 °C": {"log10_of_the_rate_per_s": {"ωB97M-V": 8.1, "PBE0-D3(BJ)": 8.8, "r²SCAN-D4": 7.2, "ωB97M(2)": 7.5, "CCSD(T)": 7.5}, "spread_across_methods_in_powers_of_ten": 1.6, "in_ωB97M-V": {"set_by": "the products' parting", "ΔH_kJ_per_mol": 96, "log10_of_the_prefactor_of_exp(−ΔH/RT)_per_s": 18.7}}, "300 °C": {"log10_of_the_rate_per_s": {"ωB97M-V": 9.9, "PBE0-D3(BJ)": 10.5, "r²SCAN-D4": 9.2, "ωB97M(2)": 9.4, "CCSD(T)": 9.4}, "spread_across_methods_in_powers_of_ten": 1.4, "in_ωB97M-V": {"set_by": "the products' parting", "ΔH_kJ_per_mol": 94, "log10_of_the_prefactor_of_exp(−ΔH/RT)_per_s": 18.5}}, "400 °C": {"log10_of_the_rate_per_s": {"ωB97M-V": 11.2, "PBE0-D3(BJ)": 11.7, "r²SCAN-D4": 10.5, "ωB97M(2)": 10.8, "CCSD(T)": 10.8}, "spread_across_methods_in_powers_of_ten": 1.2, "in_ωB97M-V": {"set_by": "the products' parting", "ΔH_kJ_per_mol": 93, "log10_of_the_prefactor_of_exp(−ΔH/RT)_per_s": 18.4}}}, "species": [{"species": "Mo(SiH3)F5", "name": "pentafluoro(silyl)molybdenum", "formula": "H3F5MoSi", "spin": "singlet", "starts_relaxed": {"by the learned potential": 16, "by DFT, until clearly higher": 1}, "in_PBE0-D3(BJ)": {"bonds_to_the_centre": [{"ligand": "SiH3", "count": 1, "distances_Å": {"Mo–Si": 2.574}, "bond_order": 0.79, "relaxed_force_constant_N_per_m": 133, "ligand's_intrinsic_charge_e": 0.18}, {"ligand": "F", "count": 3, "distances_Å": {"Mo–F": 1.851}, "bond_order": 0.76, "relaxed_force_constant_N_per_m": 312, "ligand's_intrinsic_charge_e": -0.44}, {"ligand": "F", "count": 2, "distances_Å": {"Mo–F": 1.832}, "bond_order": 0.8, "relaxed_force_constant_N_per_m": 421, "ligand's_intrinsic_charge_e": -0.43}], "angles_degrees": {"F–Mo–F": [81, 85, 97, 129, 145], "F–Mo–Si": [73, 77, 127]}, "centre's_charge_e": {"intrinsic": 1.98, "Bader": 2.49}, "dipole_moment_D": 2.41, "highest_filled_level_eV": -8.53, "orbital_gap_eV": 4.06, "zero_point_energy_kJ_per_mol": 97.5, "entropy_at_298_K_J_per_mol_K": 407, "strongest_harmonic_infrared_bands_[cm⁻¹,km/mol]": [[699, 158], [723, 500], [839, 270], [922, 58], [2263, 54]], "atoms_Å": "Mo 0.000 0.000 0.000; Si -0.572 -2.466 -0.463; H 0.735 -3.159 -0.393; H -1.471 -2.842 0.652; H -1.216 -2.584 -1.786; F 0.465 -0.205 -1.780; F 1.670 0.752 0.053; F -0.796 1.104 1.227; F 0.556 -0.977 1.461; F -1.687 0.102 -0.755"}}, {"species": "MoF5", "name": "molybdenum pentafluoride", "formula": "F5Mo", "spin": "doublet", "⟨S²⟩_in_ωB97M-V": 0.752, "starts_relaxed": {"by the learned potential": 16, "by DFT, until clearly higher": 6}, "in_PBE0-D3(BJ)": {"bonds_to_the_centre": [{"ligand": "F", "count": 2, "distances_Å": {"Mo–F": 1.809}, "bond_order": 0.88, "relaxed_force_constant_N_per_m": 308, "ligand's_intrinsic_charge_e": -0.41}, {"ligand": "F", "count": 2, "distances_Å": {"Mo–F": 1.863}, "bond_order": 0.75, "relaxed_force_constant_N_per_m": 431, "ligand's_intrinsic_charge_e": -0.48}, {"ligand": "F", "count": 1, "distances_Å": {"Mo–F": 1.789}, "bond_order": 0.9, "relaxed_force_constant_N_per_m": 513, "ligand's_intrinsic_charge_e": -0.38}], "angles_degrees": {"F–Mo–F": [89, 90, 91, 111, 124, 178]}, "centre's_charge_e": {"intrinsic": 2.16, "Bader": 2.9}, "centre's_intrinsic_spin_population": 0.84, "dipole_moment_D": 0.72, "highest_filled_level_eV": -8.03, "orbital_gap_eV": 3.21, "zero_point_energy_kJ_per_mol": 29.0, "entropy_at_298_K_J_per_mol_K": 363, "strongest_harmonic_infrared_bands_[cm⁻¹,km/mol]": [[218, 48], [236, 8], [660, 242], [703, 349], [776, 226]], "atoms_Å": "Mo 0.000 0.000 0.000; F -1.335 -0.711 -0.993; F 1.244 -0.888 -1.066; F 0.786 1.570 -0.342; F -1.269 0.837 1.077; F 0.437 -1.081 1.383"}}, {"species": "SiH3", "name": "silyl radical", "formula": "H3Si", "smiles": "[SiH3]", "spin": "doublet", "⟨S²⟩_in_ωB97M-V": 0.751}], "run_times": ["search over shapes, conformers and spins, with the learned potential OrbMol-v2, 3 runs (4 to 10 atoms): 11 to 21 s each on 4 vCPUs (AMD EPYC, Intel Xeon).", "PBE0-D3(BJ) relaxations and vibrations, in the DFT code, 3 runs (4 to 10 atoms): 9 to 1,062 s each on 4 vCPUs (AMD EPYC).", "single points in four functionals, with PBE0's charges and bond orders, in the DFT code, 3 runs (4 to 10 atoms): 11 to 138 s each on 4 vCPUs (AMD EPYC).", "PBE0 single points without and with spin–orbit coupling, in the DFT code, 3 runs (4 to 10 atoms): 4 to 39 s each on 4 vCPUs (AMD EPYC).", "CCSD(T) in a triple-zeta basis, and MP2 in a quadruple-zeta one, in the DFT code (10 atoms): 136 s on 16 vCPUs (AMD EPYC).", "CCSD(T) in a triple-zeta basis, and MP2 in a quadruple-zeta one, in the DFT code (6 atoms): 428 s on 8 vCPUs (AMD EPYC).", "CCSD(T) in a triple-zeta basis, and MP2 in a quadruple-zeta one, in the DFT code (4 atoms): 4 s on 4 vCPUs (AMD EPYC).", "PBE0-D3(BJ) single points of the two unrelaxed fragments, in the DFT code (6 atoms): 11 s on 4 vCPUs (AMD EPYC)."]}